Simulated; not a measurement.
{"series": "Binding of HO₂⁻, to give Ce(III) with n × peroxide, at a net charge of +3 − n", "what_changes": "the number of ligands, n", "about": "These values are gathered from the members' own records, and the series may have further members that aren't given here. A pair of members is compared in the methods that have both. The methods disagree on it if two put it in opposite orders, each by more than any stated margin, and it's otherwise too close to tell if one is within that margin. Signs are counted likewise. A percentage is null where the mean size is within the margin. Agreement between methods doesn't show that they're right.", "quantities": [{"quantity": "log₁₀ K of binding, with 12 outer waters", "methods_and_checks": ["Single points in def2-TZVPD and SMD water, with any CCSD(T) in a local approximation (DLPNO) and near its basis limit, on B3LYP-D4's structures and vibrations of the lowest forms that a learned potential proposed, at 25 °C. Any CCSD(T) has ωB97M-V's outer waters. All methods share their arrangements, which scatter by about 6 kJ/mol a solute, so small differences between members may be chance. Against 553 binding constants that were measured, or follow from measured constants, ωB97M-V's values with 12 outer waters were 2.5 powers of ten off on average (50% of their mean size), with a mean error of +1.8. The other methods' average misses were: PBE0-D3(BJ) 3.3, r²SCAN-D4 2.9, CCSD(T) 2.5 (on 131). Between like-charged cases that differ only in the ion or the ligand, the 2741 changes were off by 67% of their measured mean size, and 92% of the 1754 of a power of ten or more had the right sign. Within one oxidation state, the 2708 changes were off by 67% of their measured mean size, and 92% of the 1736 of a power of ten or more had the right sign. The check of ωB97M-V, whose marks were 2 powers of ten, 50% and 85%, was missed."], "members": [{"member": "n = 1", "note": "[Ce(H₂O)₈]³⁺ + HO₂⁻ ⇌ [Ce(HO₂)(H₂O)₆]²⁺ + 2 H₂O.", "ωB97M-V": 5.6, "PBE0-D3(BJ)": 5.8, "r²SCAN-D4": 5.8}, {"member": "n = 2", "note": "[Ce(HO₂)(H₂O)₆]²⁺ + HO₂⁻ ⇌ [Ce(HO₂)₂(H₂O)₅]⁺ + H₂O.", "ωB97M-V": 4.4, "PBE0-D3(BJ)": 4.8, "r²SCAN-D4": 4.6}, {"member": "n = 3", "note": "[Ce(HO₂)₂(H₂O)₅]⁺ + HO₂⁻ ⇌ [Ce(HO₂)₃(H₂O)₃] + 2 H₂O.", "ωB97M-V": 3.9, "PBE0-D3(BJ)": 5.4, "r²SCAN-D4": 5.0}], "agreement": {"margin": 0.5, "all methods": {"on_each_member's_sign": {"agree": 3, "disagree": 0}, "on_each_pair's_order": {"agree": 1, "disagree": 0, "too_close_to_tell": 2}}, "PBE0-D3(BJ) against ωB97M-V": {"on_each_member's_sign": {"agree": 3, "disagree": 0}, "on_each_pair's_order": {"agree": 1, "disagree": 0, "too_close_to_tell": 2}, "mean_difference": 0.7, "mean_absolute_difference_as_percent_of_the_mean_size": 15.1, "mean_absolute_difference_in_changes_between_members_as_percent_of_their_mean_size": 76.5}, "r²SCAN-D4 against ωB97M-V": {"on_each_member's_sign": {"agree": 3, "disagree": 0}, "on_each_pair's_order": {"agree": 2, "disagree": 0, "too_close_to_tell": 1}, "mean_difference": 0.5, "mean_absolute_difference_as_percent_of_the_mean_size": 10.8, "mean_absolute_difference_in_changes_between_members_as_percent_of_their_mean_size": 52.9}}}, {"quantity": "log₁₀ K of binding, with no outer waters", "methods_and_checks": ["Single points in def2-TZVPD and SMD water, with any CCSD(T) in a local approximation (DLPNO) and near its basis limit, on B3LYP-D4's structures and vibrations of the lowest forms that a learned potential proposed, at 25 °C. Each species' form was chosen by ωB97M-V, allowing for outer waters, and so needn't be its lowest without them, or in another method. Against 553 binding constants that were measured, or follow from measured constants, ωB97M-V's values with no outer waters were 9.3 powers of ten off on average (185% of their mean size), with a mean error of +9.3. The other methods' average misses were: PBE0-D3(BJ) 10.0, r²SCAN-D4 10.1, LC-ωPBE-D3(BJ) 10.4, CCSD(T) 9.1 (on 188). Between like-charged cases that differ only in the ion or the ligand, the 2741 changes were off by 121% of their measured mean size, and 93% of the 1754 of a power of ten or more had the right sign. Within one oxidation state, the 2708 changes were off by 120% of their measured mean size, and 93% of the 1736 of a power of ten or more had the right sign. The check of ωB97M-V, whose marks were 2 powers of ten, 50% and 85%, was missed."], "members": [{"member": "n = 1", "note": "[Ce(H₂O)₈]³⁺ + HO₂⁻ ⇌ [Ce(HO₂)(H₂O)₆]²⁺ + 2 H₂O.", "ωB97M-V": 13.5, "PBE0-D3(BJ)": 14.6, "r²SCAN-D4": 16.1, "LC-ωPBE-D3(BJ)": 14.0}, {"member": "n = 2", "note": "[Ce(HO₂)(H₂O)₆]²⁺ + HO₂⁻ ⇌ [Ce(HO₂)₂(H₂O)₅]⁺ + H₂O.", "ωB97M-V": 10.4, "PBE0-D3(BJ)": 10.4, "r²SCAN-D4": 11.5, "LC-ωPBE-D3(BJ)": 9.8}, {"member": "n = 3", "note": "[Ce(HO₂)₂(H₂O)₅]⁺ + HO₂⁻ ⇌ [Ce(HO₂)₃(H₂O)₃] + 2 H₂O.", "ωB97M-V": 9.9, "PBE0-D3(BJ)": 10.3, "r²SCAN-D4": 11.7, "LC-ωPBE-D3(BJ)": 10.0}], "agreement": {"margin": 0.5, "all methods": {"on_each_member's_sign": {"agree": 3, "disagree": 0}, "on_each_pair's_order": {"agree": 2, "disagree": 0, "too_close_to_tell": 1}}, "PBE0-D3(BJ) against ωB97M-V": {"on_each_member's_sign": {"agree": 3, "disagree": 0}, "on_each_pair's_order": {"agree": 2, "disagree": 0, "too_close_to_tell": 1}, "mean_difference": 0.5, "mean_absolute_difference_as_percent_of_the_mean_size": 4.4, "mean_absolute_difference_in_changes_between_members_as_percent_of_their_mean_size": 30.6}, "r²SCAN-D4 against ωB97M-V": {"on_each_member's_sign": {"agree": 3, "disagree": 0}, "on_each_pair's_order": {"agree": 2, "disagree": 0, "too_close_to_tell": 1}, "mean_difference": 1.83, "mean_absolute_difference_as_percent_of_the_mean_size": 16.3, "mean_absolute_difference_in_changes_between_members_as_percent_of_their_mean_size": 41.7}, "LC-ωPBE-D3(BJ) against ωB97M-V": {"on_each_member's_sign": {"agree": 3, "disagree": 0}, "on_each_pair's_order": {"agree": 2, "disagree": 0, "too_close_to_tell": 1}, "mean_difference": 0.0, "mean_absolute_difference_as_percent_of_the_mean_size": 3.6, "mean_absolute_difference_in_changes_between_members_as_percent_of_their_mean_size": 30.6}}}, {"quantity": "the product's shortest bond from the centre to that ligand, in Å", "methods_and_checks": ["B3LYP-D4 in C-PCM water, with no outer waters. Each species' form was chosen by ωB97M-V, allowing for outer waters, and so needn't be its lowest without them, or in another method."], "members": [{"member": "n = 1", "note": "In [Ce(HO₂)(H₂O)₆]²⁺.", "B3LYP-D4": 2.296}, {"member": "n = 2", "note": "In [Ce(HO₂)₂(H₂O)₅]⁺.", "B3LYP-D4": 2.339}, {"member": "n = 3", "note": "In [Ce(HO₂)₃(H₂O)₃].", "B3LYP-D4": 2.368}]}]}